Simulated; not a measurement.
{"formula": "Ba3Mn2RuO9", "space_group": "R3m", "property": "altermagnetism and spin splitting", "method": {"name": "r²SCAN+U (U = 1.7 eV on Mn)", "program": "dft", "known_error": "Its classing of a given order agreed with a second analysis for all 137 antiferromagnets in our tests, so it is as sure as the calculated order and structure."}, "notes": ["These values belong to the calculated collinear order, which may well not be the real one, and another order would have others.", "The remaining notes are on the crystal's structure and ground state.", "r²SCAN+U can choose the wrong magnetic order, or give one to a crystal that really has none."], "caution": "The crystal's structure or ground state is in some doubt; see the notes after the results.", "structure": {"cell": {"a": 5.711, "c": 21.327}, "sites": [["Ba", "3a", 0, 0, 0], ["Ba", "3a", 0, 0, 0.217], ["Ba", "3a", 0, 0, 0.4371], ["Mn", "3a", 0, 0, 0.7204], ["Mn", "3a", 0, 0, 0.8366], ["Ru", "3a", 0, 0, 0.6014], ["O", "9b", 0.1466, 0.8534, 0.7776], ["O", "9b", 0.1706, 0.8294, 0.5508], ["O", "9b", 0.1831, 0.8169, 0.3302]], "relaxed_in": "r²SCAN+U (U = 1.7 eV on Mn)", "starting_structure": "a calculated one from the Materials Project"}, "values": {"is_altermagnet": false, "largest_spin_moment_within_a_sphere_μB": 2.57}, "ground_state": {"method": "r²SCAN+U", "program": "dft", "energy_above_hull_meV_per_atom": 12, "magnetic_order": "antiferromagnetic", "kind_of_order_is_decided_in_this_method": false}, "notes_on_the_results": {"notes": ["In the calculated order, spins are opposed in all of the Mn1–Mn2 pairs at 2.48 Å and in all of the Mn1–Ru pairs at 2.54 Å. An element's sites are numbered as they come in the structure. The real crystal's pattern can be another.", "It isn't an altermagnet, since a translation takes one spin's atoms to the other's, which makes the two spins' bands the same at every k-point. None of the orders that were searched is one.", "The remaining notes are on the crystal's structure and ground state.", "The magnetic order is in doubt, since the runs that ranked the orders may have filled the orbitals differently.", "In its magnetic order, a distortion strains the crystal by up to 0.7% and shifts atoms by up to 0.03 Å, which is averaged out in the structure that is given.", "The crystal has moments on Ru, which has no U, and in our tests on such compounds the gap in r²SCAN+U was typically a third of HSE06's.", "The ground state leaves out spin–orbit coupling, which is strong on Ru, and can change or remove the moments, and with them the order and any gap."]}}